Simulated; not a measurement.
{"formula": "Co7Ir3", "space_group": "Amm2", "property": "magnetic ground state among collinear orders", "method": {"name": "r²SCAN", "program": "dft", "known_error": "On metals of V to Ni other than oxides and halides in our tests, it told rightly whether a magnet has a net moment or is an antiferromagnet in 82 of 96, made strong magnets' net moments 14% too large on average, and gave moments to 13 of 22 that have no magnetic order. Its competing phases and elements may have used one too. Put on one zero, their energies agreed within 0.13 meV per atom in nine of ten, but about one magnetic run in fifty ended in another state."}, "notes": ["The moments are spins alone, and a site's is that within a sphere whose radius is about 0.4 of its atom's shortest bond.", "A label such as Co1 counts that element's sites, in the structure's order.", "The values with spin–orbit coupling rest on a further run, with no atom moved and the spins started along c. All the others leave it out.", "Moments that are too large can reverse the polarisation's sign, as they do in iron.", "r²SCAN puts the magnetic metals Cr, Fe and Co too low in energy beside many of their compounds, so one that has been made can seem unstable, most of all where that element is among its competing phases.", "In our tests r²SCAN made most magnetic metals' net moments too large, a few by over half. A weak moment can be several times too large, and even a large one may not be real."], "caution": "Some of these results are doubtful; see the notes after them.", "structure": {"cell": {"a": 3.653, "b": 3.636, "c": 18.2}, "sites": [["Co", "2a", 0, 0, 0], ["Co", "2a", 0, 0, 0.1902], ["Co", "2a", 0, 0, 0.3936], ["Co", "2a", 0, 0, 0.597], ["Co", "2b", 0.5, 0, 0.0984], ["Co", "2b", 0.5, 0, 0.288], ["Co", "2b", 0.5, 0, 0.6901], ["Ir", "2a", 0, 0, 0.789], ["Ir", "2b", 0.5, 0, 0.4985], ["Ir", "2b", 0.5, 0, 0.8941]], "relaxed_in": "r²SCAN", "starting_structure": "a calculated one from the Alexandria database"}, "values": {"magnetic_order": "ferromagnetic", "kind_of_order_is_decided_in_this_method": true, "net_moment_μB_per_formula_unit": 15.09, "magnetisation_T": 1.45, "site_moments_μB": {"Co1": 2.01, "Co2": 2.03, "Co3": 2.09, "Co4": 2.0, "Co5": 2.02, "Co6": 2.02, "Co7": 1.97, "Ir1": 0.59, "Ir2": 0.61, "Ir3": 0.45}, "spin_polarisation_at_fermi_level_percent": -50, "with_spin_orbit": {"sizes_of_spin_moments_μB": {"Co": 2.01, "Ir": {"from": 0.46, "to": 0.59}}, "net_spin_moment_μB_per_formula_unit": 14.97}, "without_it_on_the_same_k_points": {"sizes_of_spin_moments_μB": {"Co": {"from": 1.98, "to": 2.09}, "Ir": {"from": 0.47, "to": 0.61}}, "net_spin_moment_μB_per_formula_unit": 15.12}, "list_of_orders": [{"order": "parallel spins", "energy_meV_per_magnetic_atom": 0}, {"order": "spins opposed in none of the Co5–Co7 pairs at 2.47 Å, none of the Co1–Co4 pairs at 2.53 Å, none of the Co6–Co7 pairs at 2.55 Å, all of the Co3–Ir1 pairs at 2.63 Å and none of the Co3–Ir2 pairs at 2.64 Å", "energy_meV_per_magnetic_atom": 16.3}, {"order": "spins opposed in none of the Co5–Co7 pairs at 2.47 Å, none of the Co1–Co4 pairs at 2.53 Å, none of the Co6–Co7 pairs at 2.55 Å, none of the Co3–Ir1 pairs at 2.63 Å and all of the Co3–Ir2 pairs at 2.64 Å", "energy_meV_per_magnetic_atom": 22}, {"order": "spins opposed in all of the Co5–Co7 pairs at 2.47 Å, none of the Co1–Co4 pairs at 2.53 Å, all of the Co6–Co7 pairs at 2.55 Å, none of the Co3–Ir1 pairs at 2.63 Å and none of the Co3–Ir2 pairs at 2.64 Å", "energy_meV_per_magnetic_atom": 109}]}, "ground_state": {"method": "r²SCAN", "program": "dft", "energy_above_hull_meV_per_atom": 53}, "notes_on_the_results": {"notes": ["By their coarse meshes of k-points, the list's energies can be several meV off.", "The polarisation is averaged over about 0.1 eV, and is negative since it favours the minority spin.", "This is the lowest state found from 47 collinear starts. The list's distances and energies, per Co, are from rougher runs with fewer k-points, on the structure relaxed from parallel spins. With the two compared states relaxed and with the full k-points, the best other state lies 11.8 meV per Co higher. The list leaves out further states, from +46 up."]}}